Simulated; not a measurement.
{"formula": "FeBeSi", "space_group": "I4mm", "property": "spin–orbit splittings at the band edges", "method": {"name": "r²SCAN with spin–orbit coupling", "program": "dft", "known_error": "In our tests on 11 semiconductors with no atom heavier than tellurium, r²SCAN's split-off energies were typically 5% under the measured ones (in Carrier and Wei, arXiv:cond-mat/0403409), while its gaps are usually too narrow, and its spin splittings have had only one test against measurement (Sakano et al., arXiv:1205.3005)."}, "notes": ["The bands, and so the gap, were made self-consistent with spin–orbit coupling, with no atom moved.", "Coordinates of k are in the reciprocal axes of the conventional cell.", "The remaining notes are on the crystal's structure and ground state.", "r²SCAN puts the magnetic metals Cr, Fe and Co too low in energy beside many of their compounds, so one that has been made can seem unstable, most of all where that element is among its competing phases.", "In an intermetallic compound, boride, carbide or silicide of a transition metal, the gap in r²SCAN can be too wide as well as too narrow."], "values": {"r²SCAN_gap_without_the_coupling_eV": 0.62, "r²SCAN_gap_with_the_coupling_eV": 0.61, "valence_top_at": "near k = (0.23, 0.23, 0)", "conduction_bottom_at": "near k = (0.31, 0.31, 1)", "valence_spin_splitting_meV": 23, "conduction_spin_splitting_meV": 4}, "structure": {"cell": {"a": 2.795, "c": 7.325}, "sites": [["Fe", "2a", 0, 0, 0], ["Be", "2a", 0, 0, 0.3437], ["Si", "2a", 0, 0, 0.6693]], "relaxed_in": "r²SCAN", "starting_structure": "a calculated one from the Alexandria database"}, "ground_state": {"method": "r²SCAN", "program": "dft", "energy_above_hull_meV_per_atom": 17, "magnetic_order": "none"}, "notes_on_the_results": {"notes": ["Without the coupling, neither edge is a threefold level that lies clear of the other bands, so no split-off energy is given.", "Spins at the valence edge: the band's two branches lie 23 meV apart. The edge is a valley away from the k-points at which time reversal makes them meet, so it has no linear coefficient.", "Spins at the conduction edge: the band's two branches lie 4.3 meV apart. The edge is a valley away from the k-points at which time reversal makes them meet, so it has no linear coefficient.", "The remaining notes are on the crystal's structure and ground state.", "The crystal lies 17 meV per atom above another structure of this formula, one from Alexandria in space group Fdd2."]}, "run_times": {"this_property": ["r²SCAN+SOC single point with band energies (3 atoms, 512 k-points, with a search for the band edges over many further k-points): 10 s on 4 vCPUs (Intel Xeon)."]}}